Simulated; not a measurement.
{"formula": "Sr2NiRh3", "space_group": "R-3m", "property": "magnetic moments under pressure", "method": {"name": "r²SCAN, from cells of slightly less and more volume with the shape and atoms relaxed, at 0 K", "program": "dft", "known_error": "In our tests of r²SCAN on three strongly magnetic metals, the net moment's fall with pressure was within 12% of the measured one in two of them, but three times too small in YFe₂, and in 29 crystals whose d ln m/d ln V was 1 or more, another meta-GGA found no magnetic order in half, and typically differed by a factor of two in the rest."}, "caution": "The crystal's structure or ground state is in some doubt; see the notes after the results.", "values": {"log_moment_slope_with_log_volume": 11.0, "hydrostatic_bulk_modulus_GPa": 105}, "structure": {"cell": {"a": 5.444, "c": 12.891}, "sites": [["Sr", "6c", 0, 0, 0.375], ["Ni", "3a", 0, 0, 0], ["Rh", "9d", 0.5, 0, 0.5]], "relaxed_in": "r²SCAN", "starting_structure": "a calculated one from the Alexandria database"}, "ground_state": {"method": "r²SCAN", "program": "dft", "energy_above_hull_meV_per_atom": 10, "magnetic_order": "ferrimagnetic"}, "notes_on_the_results": {"notes": ["With 2% less and more volume (steps of 0.02 in ln V), and the shape and atoms relaxed, in the same magnetic order, the pressure changes by +2.20 and −2.00 GPa, which is a bulk modulus of 105 GPa. Each 1% of volume changes a by 0.30% and c by 0.40%.", "The integral of the spin density's size, which is 0.15 μB per atom, changes by −25.00% when squeezed and by +19.09% when stretched, so d ln m/d ln V is 11.02. The net moment changes by −0.130 and +0.079 μB per formula unit.", "The remaining notes are on the crystal's structure and ground state.", "DFT often gives a metal weak moments that the real one lacks, so this one's may not be real."]}, "run_times": {"this_property": ["r²SCAN relaxation in a fixed cell, 9 runs (12 atoms, 420 k-points, spin-polarised): from 39 s (2 steps) to 3.7 min (3 steps) on 16 vCPUs, summing to 11 min."]}}